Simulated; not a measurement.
{"formula": "CdO", "space_group": "F-43m", "property": "phonon spectrum", "method": {"name": "harmonic phonons by finite displacements in r²SCAN", "program": "The DFT code for the forces and phonopy 4.13 for the interpolation, with our own scripts for the force constants and sums", "known_error": "In our tests on crystals that r²SCAN makes metals without moments, the entropy at 298 K was typically 2% from the measured one and at worst 13% too low (13 crystals), the highest optical frequency at Γ, without any longitudinal shift, typically 4% and at worst 14% (14), and the zone's boundary wasn't tested."}, "notes": ["The force constants are from frozen waves at 6 distinct wavevectors, on a superlattice that is at least 10 Å across.", "The electrons are smeared by 0.15 eV, which weakens any anomaly that comes from the Fermi surface.", "The sums over the modes are given whether or not the crystal survives to each temperature, and leave out anharmonicity, thermal expansion and the electrons' part.", "The k-points can move a metal's low modes far: in our tests a denser mesh raised one by half in one metal, and made a large imaginary one real in another.", "An instability that the Fermi surface causes between the calculated wavevectors could be missed, as could a weak one to a uniform strain.", "The Debye temperature is that of a Debye spectrum with the same mean frequency, and can lie far from the usual one, which rests on the sound waves.", "The dispersion's lines are in the reciprocal axes of the conventional cell, and run from Γ up to the wave that doubles the primitive cell. A point with * is interpolated, which is least sure for the lowest branches, and can make a real mode imaginary.", "The remaining notes are on the crystal's structure and ground state.", "The gap of an oxide of Zn, Cd, In or tetravalent Sn in r²SCAN is often half the real one."], "caution": "Some of these results are doubtful; see the notes after them.", "values": {"has_imaginary_modes": false, "highest_frequency_cm-1": 486, "optical_frequencies_at_gamma_cm-1": [340, 340, 340], "frequencies_at_zone_boundary_cm-1": {"L": [45, 45, 177, 372, 372, 472], "X": [74, 74, 181, 406, 406, 470]}, "dispersion_cm-1": {"(ζ, 0, 0)": {"ζ = 0": [0, 0, 0, 340, 340, 340], "ζ = 1/4*": [33, 33, 75, 351, 351, 395], "ζ = 1/2": [57, 57, 126, 376, 376, 470], "ζ = 3/4*": [70, 70, 162, 398, 398, 483], "ζ = 1": [74, 74, 181, 406, 406, 470]}, "(ζ, ζ, 0)": {"ζ = 0": [0, 0, 0, 340, 340, 340], "ζ = 1/4*": [47, 52, 95, 363, 367, 416], "ζ = 1/2": [49, 93, 155, 373, 409, 463], "ζ = 3/4*": [68, 101, 172, 391, 428, 460], "ζ = 1": [74, 74, 181, 406, 406, 470]}, "(ζ, ζ, ζ)": {"ζ = 0": [0, 0, 0, 340, 340, 340], "ζ = 1/8*": [33, 33, 62, 352, 352, 375], "ζ = 1/4*": [49, 49, 118, 370, 370, 433], "ζ = 3/8*": [48, 48, 161, 374, 374, 465], "ζ = 1/2": [45, 45, 177, 372, 372, 472]}}, "density_of_states": {"bin_width_cm-1": 25, "percent_of_modes": [0, 4, 17, 11, 2, 3, 11, 1, 0, 0, 0, 0, 0, 0, 7, 16, 10, 2, 13, 1]}, "mean_frequency_cm-1": 256, "mean_frequency_by_element_cm-1": {"Cd": 118, "O": 393}, "debye_temperature_of_the_mean_frequency_K": 490, "widest_gap_cm-1": 159, "branch_groups": [{"branches": 3, "range_cm-1": [0, 181], "kinetic_energy_percent": {"Cd": 93}}, {"branches": 3, "range_cm-1": [340, 486], "kinetic_energy_percent": {"O": 93}}], "zero_point_energy_meV_per_atom": 47.5, "vibrational_free_energy_meV_per_atom": {"50 K": 47, "100 K": 43, "200 K": 26, "298 K": 0, "600 K": -119, "1000 K": -333}, "vibrational_entropy_J_per_K_mol_atoms": {"50 K": 4.5, "100 K": 11.0, "200 K": 21.2, "298 K": 29.1, "600 K": 45.1, "1000 K": 57.5}, "isochoric_heat_capacity_J_per_K_mol_atoms": {"50 K": 7.1, "100 K": 11.7, "200 K": 18.2, "298 K": 21.2, "600 K": 23.9, "1000 K": 24.6}, "isochoric_specific_heat_at_298_K_J_per_g_K": 0.331, "mean_on_site_force_constant_N_per_m": {"Cd": 142, "O": 153}, "rms_displacement_along_one_axis_at_298_K_Å": {"Cd": 0.107, "O": 0.104}, "rms_displacement_along_one_axis_at_0_K_Å": {"Cd": 0.042, "O": 0.059}}, "measured": ["Measured on CdO (NaCl structure, Fm-3m): Debye temperature 255 K (diffraction, neutral-atom scattering factors, X-ray Debye-Waller factors).", "Measured on CdO (NaCl structure, Fm-3m): Debye temperature 255 K (diffraction, divalent-ion scattering factors, X-ray Debye-Waller factors).", "Measured on CdO (cubic, Fm-3m): Debye temperature 415 K.", "Measured on CdO (Fm-3m): heat capacity 43.43 J/(mol K), or 21.71 J/(K·mol of atoms).", "Measured on CdO (Fm-3m): heat capacity 43.43 J/(mol K).", "Measured on CdO (Fm-3m): heat capacity 44.16 J/(mol K).", "Measured on CdO (rocksalt, Fm-3m): highest zone-centre phonon 262 cm⁻¹ (infrared measurements).", "Measured on CdO (Fm-3m): standard entropy 54.8 J/(mol K) (298.15 K, evaluated compilation).", "Measured on CdO (monteponite, Fm-3m): standard entropy 54.8 J/(mol K) (298.15 K).", "Measured on CdO (rock-salt): standard entropy 54.8 J/(mol K) (298 K)."], "structure": {"cell": {"a": 5.072}, "sites": [["Cd", "4a", 0, 0, 0], ["O", "4c", 0.25, 0.25, 0.25]], "relaxed_in": "r²SCAN", "starting_structure": "a calculated one from the Open Quantum Materials Database"}, "ground_state": {"method": "r²SCAN", "program": "dft", "energy_above_hull_meV_per_atom": 93, "magnetic_order": "none"}, "notes_on_the_results": {"notes": ["The zone's boundary is listed only where a wave doubles the cell. The softest mode there has 90% of its kinetic energy on Cd, and moves the atoms mostly across the wavevector. Cd moves furthest.", "It's calculated as a metal, without LO–TO splitting, so if the real crystal has a gap, the top of each band of modes may be too low.", "The remaining notes are on the crystal's structure and ground state.", "The crystal lies 93 meV per atom above another structure of this formula, a measured one (COD 9006671) in space group Fm-3m."]}, "run_times": {"this_property": ["r²SCAN single point (2 atoms, 20×20×20 k-mesh): 9 s on 4 vCPUs (AMD EPYC).", "r²SCAN single point, 9 runs: from 16 s (2 atoms, 20×20×20 k-mesh) to 52 s (8 atoms, 2,000 k-points) on 16 vCPUs (AMD EPYC), summing to 5.0 min.", "phonopy, phonon spectrum and thermal properties from given force constants (2 atoms): 2 s on 4 vCPUs (AMD EPYC).", "phonopy, phonon density of states from given force constants (2 atoms): 1 s on 4 vCPUs (AMD EPYC).", "phonopy, phonon dispersion from given force constants (2 atoms): 1 s on 4 vCPUs (AMD EPYC).", "Together these used 82 vCPU-minutes."]}}